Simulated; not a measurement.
{"material": "amorphous Al₀.₈Si₀.₂O₁.₆ on Si₃Ge", "family": "amorphous insulators on silicon, germanium and other cubic channels", "design": {"channel": "Si3Ge", "host": "Al", "guest": "Si", "share": 0.2, "nitrogen": 0}, "what": "one cell of amorphous Al₀.₈Si₀.₂O₁.₆", "formula": "Al36O72Si9", "method": "Quenched from the melt with the learned potential PET-MAD, which also gave the vibrations, and relaxed with its cell in r²SCAN (our DFT code). The gap with vibrations is from one snapshot, so its difference from the gap at rest is noisy. A gap is at Γ. It passes over one filled level for every 20 anions, and up to as many empty ones that are spread over fewer than ten atoms. Our DFT code is version 0.2.0, and VASP is version 6.6.1, in our patched build r10. PET-MAD gives forces in two ways, as the gradient of its energy and by a quicker direct prediction, which needn't agree with it. This cell was quenched with the gradient, and the glasses in the method's own check against measurements with the direct forces. The optical permittivity is from r²SCAN in VASP.", "check_against_measurements": {"summary": "This method failed its check, against internal photoemission from one group on 12 channels and photoemission from seven groups on silicon. Between channels, a change in the insulator's conduction edge over the channel's valence edge was 0.68 eV off (root mean square), where 0.5 was allowed and predicting no change gives 0.70. A change of insulator was 0.69 eV off for electrons, against 0.64, and 0.87 for holes, against 0.92. Without silica, both were about twice as far off as predicting no change. Against internal photoemission, the conduction edges of insulators other than silica lay 0.5 eV too low on silicon, on average, and 0.5 eV too high on germanium. Barriers for holes were 0.7 eV too high on average, and Al₂O₃'s and HfO₂'s on silicon 0.9 to 2.3 eV too high. Nine of the alloy channels weren't compared, SiGe among them. The channel's gap, which the barrier for electrons subtracts, is unchecked, as are the density, the permittivity and the bonds.", "properties": {}}, "caveats": ["By our own rule, a cell is partly crystallised if its cations' strongest Bragg peak is over half a perfect crystal's. Glassy ones have 0.15 to 0.4 of it, and some lie between.", "The hybrid's gaps of these glasses can miss those of real films by about 2 eV either way. Silica's is 9.9 eV against a measured 8.9 (Afanas'ev and Stesmans, 2000)."], "quench_ps": 13.8, "partly_crystallised": false, "density_g_cm3": 2.859, "optical_permittivity_zz": 2.591, "gap_ev": {"r2scan": 4.55, "hse06": 5.663, "dielectric_dependent_pbe0": 7.796, "dielectric_dependent_pbe0_with_vibrations": 7.496}, "cations": {"Al": {"anions_around": 4.444, "median_bond_angstrom": 1.809}, "Si": {"anions_around": 4.0, "median_bond_angstrom": 1.632}}, "largest_force_left_ev_angstrom": 0.03, "structure_from_learned_potential": {"lattice_angstrom": [[11.23, 0.0, 0.0], [0.0, 11.23, 0.0], [0.0, 0.0, 11.23]], "sites_fractional": [["O", 0.2913, 0.5521, 0.5138], ["Al", 0.8158, 0.4903, 0.7099], ["O", 0.7373, 0.8425, 0.2214], ["O", 0.8064, 0.6723, 0.9566], ["Al", 0.7517, 0.7031, 0.2749], ["O", 0.4972, 0.5808, 0.8876], ["Si", 0.0456, 0.3703, 0.7639], ["Si", 0.7242, 0.712, 0.851], ["Al", 0.9274, 0.313, 0.0981], ["O", 0.1838, 0.1895, 0.4856], ["O", 0.3165, 0.2114, 0.2779], ["Al", 0.1035, 0.4894, 0.9884], ["O", 0.3669, 0.0441, 0.5007], ["Al", 0.5713, 0.6792, 0.4806], ["O", 0.4156, 0.4858, 0.32], ["O", 0.3775, 0.4429, 0.7126], ["Al", 0.3054, 0.0589, 0.813], ["Al", 0.5643, 0.9518, 0.8913], ["O", 0.0888, 0.8153, 0.3109], ["Si", 0.9427, 0.6178, 0.4704], ["O", 0.1228, 0.4277, 0.6563], ["O", 0.2036, 0.2003, 0.0717], ["O", 0.7884, 0.585, 0.1729], ["O", 0.7024, 0.5983, 0.7571], ["O", 0.1318, 0.3671, 0.8852], ["Al", 0.454, 0.7268, 0.8489], ["O", 0.936, 0.2867, 0.4707], ["O", 0.9595, 0.9766, 0.1669], ["Al", 0.2919, 0.8932, 0.017], ["O", 0.7794, 0.0518, 0.0828], ["O", 0.9636, 0.1837, 0.0254], ["Al", 0.2597, 0.3015, 0.9714], ["O", 0.1932, 0.0487, 0.7024], ["O", 0.9486, 0.9753, 0.9224], ["O", 0.2446, 0.8478, 0.5639], ["O", 0.8666, 0.5942, 0.595], ["O", 0.9924, 0.2448, 0.7228], ["Al", 0.0417, 0.9616, 0.3173], ["Al", 0.5086, 0.5701, 0.2311], ["O", 0.2038, 0.9826, 0.9147], ["O", 0.6971, 0.0155, 0.8494], ["Si", 0.9183, 0.3704, 0.3601], ["Al", 0.9213, 0.9844, 0.539], ["Al", 0.079, 0.9776, 0.7989], ["O", 0.4476, 0.7794, 0.475], ["Al", 0.8058, 0.7472, 0.6178], ["Al", 0.8338, 0.9627, 0.809], ["Si", 0.1287, 0.7339, 0.2022], ["O", 0.7813, 0.4102, 0.336], ["O", 0.9281, 0.8245, 0.5666], ["O", 0.778, 0.3462, 0.6531], ["O", 0.9953, 0.496, 0.4049], ["Al", 0.2127, 0.0427, 0.5448], ["O", 0.5363, 0.5326, 0.5465], ["O", 0.5864, 0.4729, 0.1321], ["Al", 0.6281, 0.2986, 0.6487], ["Al", 0.8909, 0.2389, 0.6071], ["O", 0.2101, 0.4003, 0.3542], ["O", 0.4108, 0.3659, 0.9534], ["O", 0.244, 0.6585, 0.7039], ["O", 0.0783, 0.6629, 0.5044], ["Al", 0.52, 0.5373, 0.724], ["Al", 0.2821, 0.493, 0.2134], ["O", 0.2224, 0.7993, 0.1176], ["Al", 0.7284, 0.4409, 0.1928], ["Al", 0.4174, 0.4568, 0.4734], ["O", 0.6001, 0.7883, 0.8769], ["O", 0.4641, 0.6919, 0.6954], ["O", 0.1445, 0.0651, 0.2701], ["O", 0.091, 0.8258, 0.7503], ["Si", 0.4736, 0.0045, 0.1516], ["O", 0.4381, 0.9798, 0.8084], ["Si", 0.2379, 0.1277, 0.187], ["O", 0.0775, 0.9719, 0.498], ["Al", 0.4773, 0.1591, 0.5331], ["Al", 0.8987, 0.6099, 0.0643], ["O", 0.9555, 0.4598, 0.0406], ["O", 0.9371, 0.4607, 0.7963], ["O", 0.3183, 0.7778, 0.9023], ["O", 0.8139, 0.108, 0.5561], ["O", 0.3866, 0.3006, 0.48], ["Al", 0.2478, 0.5108, 0.6653], ["O", 0.483, 0.9424, 0.2784], ["Al", 0.0915, 0.816, 0.5798], ["Al", 0.4667, 0.935, 0.4322], ["O", 0.4979, 0.2085, 0.6839], ["Al", 0.8104, 0.9737, 0.2431], ["O", 0.1144, 0.6189, 0.9136], ["Al", 0.1578, 0.5432, 0.4163], ["O", 0.9431, 0.0064, 0.7052], ["O", 0.7635, 0.306, 0.1154], ["O", 0.6784, 0.7628, 0.5431], ["O", 0.3176, 0.2118, 0.8444], ["Al", 0.7002, 0.124, 0.4464], ["O", 0.6162, 0.2496, 0.4987], ["O", 0.2163, 0.4333, 0.0832], ["Al", 0.6936, 0.1651, 0.1484], ["O", 0.1933, 0.613, 0.2741], ["O", 0.3271, 0.0226, 0.1289], ["O", 0.7304, 0.1135, 0.2935], ["O", 0.5797, 0.0323, 0.4862], ["Si", 0.2621, 0.2689, 0.4002], ["O", 0.8008, 0.8063, 0.7673], ["O", 0.5458, 0.1265, 0.1278], ["Al", 0.3439, 0.7349, 0.594], ["O", 0.8935, 0.9747, 0.3795], ["O", 0.9797, 0.3224, 0.2419], ["Al", 0.4331, 0.3128, 0.7946], ["O", 0.3943, 0.5792, 0.1225], ["O", 0.8579, 0.6844, 0.3834], ["O", 0.6056, 0.6484, 0.3241], ["Al", 0.4731, 0.4936, 0.0134], ["O", 0.4847, 0.9191, 0.0324], ["Si", 0.9224, 0.0493, 0.0466], ["Al", 0.1819, 0.7247, 0.8308], ["O", 0.0185, 0.6771, 0.1307], ["O", 0.5808, 0.3939, 0.7636]]}, "structure_after_r2scan": {"lattice_angstrom": [[11.53, 0.189, -0.146], [0.189, 10.814, 0.182], [-0.146, 0.182, 11.076]], "sites_fractional": [["O", 0.2893, 0.5546, 0.5156], ["Al", 0.8176, 0.4784, 0.7165], ["O", 0.7378, 0.8512, 0.2237], ["O", 0.8074, 0.675, 0.9542], ["Al", 0.7479, 0.7051, 0.2779], ["O", 0.4925, 0.5962, 0.8884], ["Si", 0.0547, 0.3677, 0.7658], ["Si", 0.7263, 0.711, 0.842], ["Al", 0.927, 0.313, 0.1059], ["O", 0.1852, 0.1801, 0.4699], ["O", 0.3272, 0.1991, 0.2752], ["Al", 0.1049, 0.4931, 0.992], ["O", 0.3705, 0.0371, 0.5076], ["Al", 0.568, 0.6785, 0.4815], ["O", 0.4157, 0.4895, 0.3289], ["O", 0.3805, 0.4383, 0.7104], ["Al", 0.3066, 0.0519, 0.8122], ["Al", 0.5794, 0.9567, 0.8828], ["O", 0.0781, 0.8149, 0.3256], ["Si", 0.9416, 0.6037, 0.4734], ["O", 0.1265, 0.4224, 0.6525], ["O", 0.2063, 0.2001, 0.0702], ["O", 0.7862, 0.5863, 0.1757], ["O", 0.7036, 0.5896, 0.7582], ["O", 0.1451, 0.3759, 0.8846], ["Al", 0.4482, 0.7595, 0.8402], ["O", 0.9391, 0.2722, 0.4974], ["O", 0.9614, 0.9797, 0.1593], ["Al", 0.264, 0.8917, 0.0186], ["O", 0.7801, 0.0634, 0.0761], ["O", 0.9621, 0.1922, 0.0165], ["Al", 0.2693, 0.3054, 0.9746], ["O", 0.2012, 0.051, 0.6947], ["O", 0.9418, 0.9789, 0.9123], ["O", 0.2354, 0.8462, 0.5486], ["O", 0.8644, 0.5841, 0.5962], ["O", 0.0094, 0.233, 0.7413], ["Al", 0.0427, 0.9714, 0.3119], ["Al", 0.5064, 0.5721, 0.2373], ["O", 0.1918, 0.9919, 0.9097], ["O", 0.6995, 0.0284, 0.8265], ["Si", 0.9193, 0.3496, 0.375], ["Al", 0.9165, 0.9911, 0.5236], ["Al", 0.0783, 0.9966, 0.7858], ["O", 0.4411, 0.7763, 0.4647], ["Al", 0.8051, 0.747, 0.6035], ["Al", 0.8336, 0.9647, 0.7947], ["Si", 0.1128, 0.7376, 0.2118], ["O", 0.7854, 0.3987, 0.346], ["O", 0.9237, 0.8289, 0.561], ["O", 0.781, 0.3233, 0.6793], ["O", 0.9966, 0.4806, 0.4072], ["Al", 0.2163, 0.0283, 0.5368], ["O", 0.5333, 0.5324, 0.5543], ["O", 0.5838, 0.4732, 0.1405], ["Al", 0.6322, 0.2855, 0.6663], ["Al", 0.8947, 0.2081, 0.6346], ["O", 0.2163, 0.3977, 0.3489], ["O", 0.4128, 0.3703, 0.9578], ["O", 0.2404, 0.6583, 0.7066], ["O", 0.0717, 0.6522, 0.5092], ["Al", 0.5169, 0.5414, 0.7318], ["Al", 0.2855, 0.5003, 0.2167], ["O", 0.1994, 0.8064, 0.1251], ["Al", 0.7266, 0.4422, 0.2018], ["Al", 0.4175, 0.4535, 0.4849], ["O", 0.6063, 0.7919, 0.8598], ["O", 0.454, 0.7009, 0.6911], ["O", 0.1651, 0.042, 0.2597], ["O", 0.0886, 0.8377, 0.7401], ["Si", 0.4896, 0.0097, 0.1398], ["O", 0.4352, 0.95, 0.8157], ["Si", 0.252, 0.1162, 0.1809], ["O", 0.0706, 0.9794, 0.4967], ["Al", 0.4774, 0.1547, 0.5427], ["Al", 0.8956, 0.613, 0.0701], ["O", 0.965, 0.4623, 0.0513], ["O", 0.9456, 0.4581, 0.797], ["O", 0.309, 0.7793, 0.9097], ["O", 0.7988, 0.1013, 0.55], ["O", 0.3836, 0.2929, 0.485], ["Al", 0.2472, 0.5062, 0.6695], ["O", 0.4878, 0.9481, 0.2723], ["Al", 0.0848, 0.8159, 0.5694], ["Al", 0.4678, 0.9368, 0.4263], ["O", 0.5041, 0.1937, 0.698], ["Al", 0.8111, 0.9834, 0.2352], ["O", 0.1049, 0.6328, 0.9204], ["Al", 0.1547, 0.5348, 0.4189], ["O", 0.9386, 0.0304, 0.6932], ["O", 0.7669, 0.316, 0.1125], ["O", 0.673, 0.7653, 0.5386], ["O", 0.3291, 0.2045, 0.8528], ["Al", 0.6876, 0.1337, 0.4419], ["O", 0.6084, 0.2578, 0.5104], ["O", 0.2234, 0.4386, 0.0856], ["Al", 0.6877, 0.1776, 0.139], ["O", 0.1862, 0.6135, 0.2773], ["O", 0.3423, 0.0132, 0.1069], ["O", 0.7201, 0.1222, 0.2884], ["O", 0.5757, 0.035, 0.4815], ["Si", 0.2694, 0.26, 0.3946], ["O", 0.8025, 0.8058, 0.7551], ["O", 0.5414, 0.1474, 0.1212], ["Al", 0.3367, 0.728, 0.5819], ["O", 0.8988, 0.9937, 0.3657], ["O", 0.9733, 0.2947, 0.2558], ["Al", 0.4401, 0.3073, 0.8032], ["O", 0.3936, 0.5889, 0.1263], ["O", 0.8547, 0.6804, 0.3881], ["O", 0.6076, 0.647, 0.3264], ["Al", 0.4713, 0.5031, 0.0159], ["O", 0.5402, 0.9301, 0.0331], ["Si", 0.9192, 0.0548, 0.0361], ["Al", 0.1774, 0.7294, 0.829], ["O", 0.0024, 0.6885, 0.1416], ["O", 0.5795, 0.3882, 0.7751]]}, "run_times": ["r²SCAN and HSE06 on the channel's crystal in our DFT code (8 atoms): 120 s on 16 vCPUs (Intel Xeon).", "melt and quench of the insulator on the channel with PET-MAD, 10 runs (247 atoms): 1,087 to 2,044 s each on 16 vCPUs (AMD EPYC, Intel Xeon).", "r²SCAN relaxation of the stack in our DFT code, 10 runs (247 atoms): 104 to 274 s each on 16 vCPUs (AMD EPYC, Intel Xeon).", "melt, quench and vibrations of the glass with PET-MAD, on its energy's gradient, 6 runs (117 atoms): 5,749 to 5,872 s each on 4 vCPUs (AMD EPYC).", "r²SCAN relaxation of the glass in our DFT code, 6 runs (117 atoms): 71 to 146 s each on 16 vCPUs (AMD EPYC).", "levels of the glass in our DFT code, once with HSE06 and twice with dielectric-dependent PBE0, 6 runs (117 atoms): 137 to 496 s each on 16 vCPUs (AMD EPYC, Intel Xeon)."]}